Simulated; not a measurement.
{"formula": "Hg3Te2Se", "space_group": "Imm2", "property": "surface energy and work function", "of": {"face": "(1 3 0)", "termination": "half a plane of Hg, with Te2Se at 1.55 Å beneath it as cut"}, "method": {"name": "r²SCAN+rVV10 on a slab", "program": "dft"}, "notes": ["The cut leaves half of one plane on each side, and a face that ends in a whole plane can have very different values.", "The cut breaks 8.2 Hg–Te (2.81 to 2.83 Å) and 1.6 Hg–Se (2.70 Å) bonds per nm², for the two new faces together.", "The slab is bare and stoichiometric. A learned potential (PET-OMat) chose its cut and starting positions, from which r²SCAN+rVV10 relaxed it.", "The values leave out spin–orbit coupling."], "caution": "Some of these results are doubtful; see the notes after them.", "structure": {"cell": {"a": 4.53, "b": 13.592, "c": 6.381}, "sites": [["Hg", "2a", 0, 0, 0], ["Hg", "4d", 0, 0.3414, 0.0251], ["Te", "4d", 0, 0.166, 0.2644], ["Se", "2b", 0, 0.5, 0.2698]], "relaxed_in": "r²SCAN+rVV10", "starting_structure": "a calculated one from the Alexandria database", "slab": {"atoms": 60, "thickness_A": 16.0, "surface_cell": {"a": 6.38, "b": 19.22, "gamma": 90.0}}}, "values": {"surface_energy_J_per_m2": null, "work_function_eV": null}, "ground_state": {"method": "r²SCAN+rVV10", "program": "dft", "energy_above_hull_meV_per_atom": 14, "magnetic_order": "none"}, "notes_on_the_results": {"notes": ["More than 3.5 Å below the face, neighbouring atoms move 0.5 Å against each other as the slab relaxes, so it may no longer be a piece of this crystal. So its figures are unreliable, and none is given as a value.", "The remaining notes are on the crystal's structure and ground state.", "The ground state's bands, in r²SCAN+rVV10, touch or overlap only slightly, and that functional can close a real gap."], "on_the_method": {"known_error": "None applies, since it gives no value."}}, "run_times": {"this_property": ["The learned potential PET-OMat, first guess at the structure, which DFT may not use (6 atoms): 12 s on 4 vCPUs (AMD EPYC).", "The learned potential PET-OMat, screening and relaxations of candidate slabs, 3 runs (at most 112 atoms): from 25 s (1 face) to 6.7 min (14 faces) on 16 vCPUs, summing to 8.4 min.", "r²SCAN+rVV10 relaxation in a fixed cell (12 atoms, 48 k-points, cell with vacuum, 8 steps): 2.2 min on 4 vCPUs (Intel Xeon 6975P-C).", "r²SCAN+rVV10 relaxation in a fixed cell, 4 runs (cell with vacuum): from 2.7 min (36 atoms, 20 k-points, 7 steps) to 6.8 min (60 atoms, 12 k-points, 15 steps) on 16 vCPUs (AMD EPYC), summing to 15 min.", "r²SCAN+rVV10 relaxation in a fixed cell (60 atoms, 12 k-points, cell with vacuum, 6 steps): 10 s on one H100 GPU.", "r²SCAN+rVV10 single point, 2 runs (12 atoms): 68 s (108 k-points, cell with vacuum) and 3.4 min (567 k-points) on 4 vCPUs.", "r²SCAN+rVV10 single point, 7 runs: from 27 s (6 atoms, 1,080 k-points) to 7.2 min (60 atoms, 27 k-points, cell with vacuum) on 16 vCPUs, summing to 20 min.", "r²SCAN+rVV10 single point with band energies (60 atoms, 27 k-points, bands at 10 k-points, cell with vacuum): 10 s on one H100 GPU.", "Together these used 12 vCPU-hours and 20 s of an H100.", "These runs were for 6 cuts of its faces together."]}}